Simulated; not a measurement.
{"formula": "Cs2Hg3Cl8", "space_group": "C2/m", "property": "effective masses", "method": {"name": "r²SCAN+rVV10 without spin–orbit coupling or phonons, as the bare bands' conductivity masses, averaged over each edge's carriers at 300 K", "program": "The DFT code and BoltzTraP2 26.3.1", "known_error": "We have no test on bands as narrow as its holes', whose masses depend strongly on the functional, and whose real carriers often hop as small polarons, while in our tests the electrons' masses of 12 semiconductors were 8% off HSE06's."}, "notes": ["A carrier's mass is the harmonic mean over directions.", "The distance to the next band is the least at one k-point, among the states within 0.1 eV of the edge.", "Spin–orbit coupling on its heavy atoms can change the masses markedly.", "Coordinates of k are in the reciprocal axes of the conventional cell.", "The remaining notes are on the crystal's structure and ground state.", "The gap of a halide in r²SCAN+rVV10 is typically 25 to 35% too narrow, by our tests."], "caution": "The crystal's structure or ground state is in some doubt; see the notes after the results.", "values": {"electron_mass_mₑ": 0.74, "electron_masses_by_direction_mₑ": {"at 18° from the normal to the ab plane": 0.66, "along b": 0.71, "at 18° from a": 0.86}, "electron_density_of_states_mass_mₑ": 0.71, "effective_density_of_conduction_states_at_300_K_per_cm3": 1.5e+19, "conduction_bottom_at": "Γ", "distance_to_the_next_conduction_band_eV": 0.65, "hole_mass_mₑ": 3.6, "hole_masses_by_direction_mₑ": {"along b": 1.6, "along c": 6.1, "normal to the bc plane": 25}, "hole_density_of_states_mass_mₑ": 8.1, "effective_density_of_valence_states_at_300_K_per_cm3": 5.7e+20, "valence_top_at": "near k = (0, 0.4, 0)", "distance_to_the_next_valence_band_eV": 0.09}, "structure": {"cell": {"a": 15.629, "b": 10.319, "c": 5.671, "beta": 106.57}, "sites": [["Cs", "4i", 0.2644, 0, 0.9811], ["Hg", "2a", 0, 0, 0], ["Hg", "4h", 0, 0.3062, 0.5], ["Cl", "4i", 0.1103, 0, 0.3791], ["Cl", "4i", 0.3987, 0, 0.595], ["Cl", "8j", 0.0989, 0.2345, 0.8856]], "relaxed_in": "r²SCAN+rVV10", "starting_structure": "a calculated one from the Alexandria database"}, "ground_state": {"method": "r²SCAN+rVV10", "program": "dft", "energy_above_hull_meV_per_atom": 49, "magnetic_order": "none"}, "notes_on_the_results": {"notes": ["The remaining notes are on the crystal's structure and ground state.", "The crystal's relaxation moved far from the starting structure."]}, "run_times": {"this_property": ["r²SCAN+rVV10 single point with band energies, 5 runs (13 atoms, 30 k-points): from 9 s (bands at 42 k-points) to 53 s (bands at 320 k-points) on 16 vCPUs (Intel Xeon), summing to 2.4 min.", "r²SCAN+rVV10 single point with band energies (13 atoms, 30 k-points, bands at 1 k-point): 12 s on 4 vCPUs (Intel Xeon).", "BoltzTraP2, band interpolation and Boltzmann transport (13 atoms, 7 bands, 553 irreducible k-points): 6 s on 4 vCPUs (AMD EPYC).", "Together these used 40 vCPU-minutes."]}}